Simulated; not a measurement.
{"formula": "GdMoB4", "space_group": "Pbam", "property": "magnetic ground state among collinear orders", "method": {"name": "r²SCAN", "program": "dft", "known_error": "On compounds whose moments are Gd's in our tests, it told rightly whether a magnet has a net moment or is an antiferromagnet in 74 of 88, and gave a net moment to 14 of the 68 antiferromagnets. Its competing phases and elements may have used one too. Put on one zero, their energies agreed within 0.13 meV per atom in nine of ten, but about one magnetic run in fifty ended in another state."}, "notes": ["The moments are spins alone, and a site's is that within a sphere whose radius is about 0.4 of its atom's shortest bond.", "In an intermetallic compound, boride, carbide or silicide of a transition metal, the gap in r²SCAN can be too wide as well as too narrow."], "caution": "Some of these results are doubtful; see the notes after them.", "values": {"magnetic_order": "ferromagnetic", "kind_of_order_is_decided_in_this_method": false, "net_moment_μB_per_formula_unit": 7.0, "magnetisation_T": 1.27, "site_moments_μB": {"Gd": 6.97}, "list_of_orders": [{"order": "spins opposed in none of the Gd–Gd pairs at 3.64 Å, 1/3 at 3.82 Å and half at 6.04 Å", "energy_meV_per_magnetic_atom": -0.1}, {"order": "parallel spins", "energy_meV_per_magnetic_atom": 0}, {"order": "spins opposed in none of the Gd–Gd pairs at 3.64 Å, half at 3.82 Å and 1/4 at 6.04 Å", "energy_meV_per_magnetic_atom": 0.6}, {"order": "spins opposed in none of the Gd–Gd pairs at 3.64 Å, 2/3 at 3.82 Å and 3/4 at 6.04 Å", "energy_meV_per_magnetic_atom": 0.8}, {"order": "spins opposed in all of the Gd–Gd pairs at 3.64 Å, none at 3.82 Å and none at 6.04 Å", "energy_meV_per_magnetic_atom": 1.1}]}, "structure": {"cell": {"a": 6.044, "b": 11.686, "c": 3.645}, "sites": [["Gd", "4g", 0.1265, 0.1498, 0], ["Mo", "4g", 0.1278, 0.4172, 0], ["B", "4h", 0.0245, 0.6926, 0.5], ["B", "4h", 0.1135, 0.547, 0.5], ["B", "4h", 0.1348, 0.968, 0.5], ["B", "4h", 0.2155, 0.8145, 0.5]], "relaxed_in": "r²SCAN", "starting_structure": "a calculated one from the Materials Project"}, "ground_state": {"method": "r²SCAN", "program": "dft", "energy_above_hull_meV_per_atom": 0}, "notes_on_the_results": {"notes": ["By their coarse meshes of k-points, the list's energies can be several meV off.", "The magnetic order is undecided, since the lowest states are too close to rank with confidence. One of them has opposed spins and no net moment, and the values are for another.", "This is the lowest state found from 13 collinear starts. The list's distances and energies, per Gd, are from rougher runs with fewer k-points, on the structure relaxed from parallel spins. With the full k-points, and relaxed only where that promised a gain, the best other state lies within 0.1 meV per Gd of it. The gap depends on the order: in r²SCAN and on the same k-points, another state, with opposed spins and no net moment, has a gap that is 0.17 eV wider. The list leaves out further states, from +1.1 up."]}}